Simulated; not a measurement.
{"formula": "Sr2CaAuN", "space_group": "P4/mmm", "property": "orbital make-up of the electronic states", "method": {"name": "r²SCAN+rVV10, with Löwdin's projections of the states", "program": "our DFT code", "known_error": "In our tests on 61 crystals, our DFT code and VASP agreed within 0.05 eV on a centre and 1 point on a share nine times in ten, but another choice of orbitals often changes a share by 10 to 60% of itself, and typically moves a centre by 0.1 eV, or by 0.3 for an early metal's d and 0.7 for a metal's p."}, "notes": ["Our DFT code projects the states on free atoms' orbitals, made orthogonal by Löwdin's method, and our own script averages over energy, so counts and shares are approximate.", "A shell's centre is the mean energy of the middle 80% of its filled states, over all its element's atoms, and its marks are the means around their 10% and 90% points. Its count includes its share of the bonds, so a formally empty shell has one too.", "What a shell has below the lowest energy that is counted, as in the 2s bands of N, O and F, is left out, so its count can be short.", "Energies are from the Fermi level, and states are counted down to −12 eV. A shell may have gaps between its marks, so its centre is a mean and needn't be a level. Weight in a distant band can pull a mark far out, and the centre too.", "Densities of states are of both spins, and are converged to about 5%, except beside narrow peaks and in dips. Those at the Fermi level are averaged over about 0.1 eV, so beside a steep edge they take in its tail.", "The rest of the states lies in shells that aren't named, such as most elements' outer s, or in no orbital, as between the atoms. Most metals' empty p shells aren't projected on, so their neighbours' counts and shares take in part of that weight.", "The empty d shells of Sr and Ca are projected on for the shares, and not for the counts.", "The d shells of Sr and Ca are wide enough to take in part of the neighbours' states, so their weight at the Fermi level can be too high.", "These states are calculated without spin–orbit coupling, which would split Au 5d."], "structure": {"cell": {"a": 5.162, "c": 4.755}, "sites": [["Sr", "2e", 0, 0.5, 0.5], ["Ca", "1a", 0, 0, 0], ["Au", "1c", 0.5, 0.5, 0], ["N", "1b", 0, 0, 0.5]], "relaxed_in": "r²SCAN+rVV10", "starting_structure": "a calculated one from the Alexandria database"}, "values": {"filled_shells": {"Au 5d": {"electrons_per_atom": 9.9, "centre_eV": -4.37, "lower_mark_eV": -4.5, "upper_mark_eV": -4.2}, "N 2p": {"electrons_per_atom": 4.9, "centre_eV": -1.79, "lower_mark_eV": -2.6, "upper_mark_eV": -0.9}}, "states_at_the_fermi_level_per_eV_per_atom": 0.49, "mean_states_per_eV_per_atom_in_ranges_from_the_fermi_level": {"−1.5 to 0 eV": 0.5, "−0.3 to 0 eV": 0.48, "0 to 0.3 eV": 0.61, "0 to 1.5 eV": 0.51}, "shares_at_the_fermi_level_percent": {"Sr 4d": 39, "Ca 3d": 15, "N 2p": 7, "Au 5d": 1, "the rest": 39}, "states_at_the_fermi_level_per_eV_per_atom_of_its_element": {"Sr 4d": 0.47, "Ca 3d": 0.36, "Au 5d": 0.027, "N 2p": 0.16}}, "ground_state": {"method": "r²SCAN+rVV10", "program": "our DFT code", "energy_above_hull_meV_per_atom": 96, "magnetic_order": "none"}, "notes_on_the_results": {"notes": ["Within 1.5 eV of the Fermi level the density of states, per eV and atom and averaged over about 0.1 eV, is highest (0.92) at +0.60 eV. It stays above half of that from −0.47 to +0.93 eV. Within 1.5 eV of the Fermi level it is lowest (0.18) at the upper end of that range."]}, "run_times": {"this_property": ["Our DFT code, r²SCAN+rVV10 single point with density of states, 2 runs (5 atoms, 392 k-points, 2,366-point k-mesh for the density of states): 27 to 28 s each on 4 vCPUs (AMD EPYC).", "Of these, the runs added for the analysis of the shells (methods run: r²SCAN+rVV10) used 1.8 vCPU-minutes.", "Of these, the runs added for the analysis of the Fermi level (methods run: r²SCAN+rVV10) used 1.9 vCPU-minutes.", "A calculation may also rest on runs that weren't added for it."]}}